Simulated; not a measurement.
{"series": "Knocking N, kicked with any ligands of its own, off bare cubic TaN(100), along the normal, after a modification (added O)", "what_changes": "the coverage, and with it the site", "about": "These values are gathered from the members' own records, and the series may have further members that aren't given here. A pair of members is compared in the methods that have both. The methods disagree on it if two put it in opposite orders, each by more than any stated margin, and it's otherwise too close to tell if one is within that margin. Signs are counted likewise. A percentage is null where the mean size is within the margin. Agreement between methods doesn't show that they're right.", "quantities": [{"quantity": "the least kick that takes it off, in eV", "methods_and_checks": ["Molecular dynamics in r²SCAN in VASP, on few k-points, with each threshold found to within 3%. Where surfaces are compared, each has one site, chosen for its few bonds to the host, and beside a foreign atom if any is. It needn't be the easiest site. A group's atoms all get the same velocity, and the threshold for a recoil of just one of them could be quite different. A sample was searched again in other functionals. Three thresholds in r²SCAN were checked against electron-beam damage. A threshold's largest part is the energy to free an atom, which was checked by 24 elements' cohesive energies, without zero-point or spin–orbit terms. In r²SCAN those are a mean of 0.36 eV (6%) off, and the differences between elements 0.51 eV (25%), of which 94% have the right sign. The three thresholds meet the marks that were set beforehand, and those differences miss theirs, of 20%. Neither check has a surface of this sort, so it's unchecked."], "members": [{"member": "none: N from atom 57, with 5 bonds to Ta", "note": "Its own record lists doubts.", "r²SCAN": 7.78}, {"member": "4 in the cell, or 5.2 per nm²: N from atom 57, with 3 bonds to Ta", "note": "After a weaker kick it comes back while moving fast sideways, and might then bounce off. Its own record lists doubts.", "r²SCAN": 9.88}]}, {"quantity": "the frozen removal energy, in eV", "methods_and_checks": ["In VASP, on few k-points. The energy to take the kicked atoms far away with every atom frozen, theirs and the slab's, as single points on the r²SCAN structure. The slab and the free atoms are each neutral, and each the lowest that a few starting spins led to. The other methods start from r²SCAN's electronic states, and only rVV10 has long-range dispersion. Nothing relaxes, so it's more than a desorption energy. It can't be measured."], "members": [{"member": "none: N from atom 57, with 5 bonds to Ta", "note": "Its own record lists doubts.", "r²SCAN": 7.42, "r²SCAN+rVV10": 7.56, "PBEsol": 8.16, "RPBE": 7.07}, {"member": "4 in the cell, or 5.2 per nm²: N from atom 57, with 3 bonds to Ta", "note": "Its own record lists doubts.", "r²SCAN": 8.06, "r²SCAN+rVV10": 8.18, "PBEsol": 8.73, "RPBE": 7.74}], "agreement": {"margin": 0.1, "all methods": {"on_each_member's_sign": {"agree": 2, "disagree": 0}, "on_each_pair's_order": {"agree": 1, "disagree": 0}}, "r²SCAN+rVV10 against r²SCAN": {"on_each_member's_sign": {"agree": 2, "disagree": 0}, "on_each_pair's_order": {"agree": 1, "disagree": 0}, "mean_difference": 0.13, "mean_absolute_difference_as_percent_of_the_mean_size": 1.7, "mean_absolute_difference_in_changes_between_members_as_percent_of_their_mean_size": 3.1}, "PBEsol against r²SCAN": {"on_each_member's_sign": {"agree": 2, "disagree": 0}, "on_each_pair's_order": {"agree": 1, "disagree": 0}, "mean_difference": 0.705, "mean_absolute_difference_as_percent_of_the_mean_size": 9.1, "mean_absolute_difference_in_changes_between_members_as_percent_of_their_mean_size": 10.9}, "RPBE against r²SCAN": {"on_each_member's_sign": {"agree": 2, "disagree": 0}, "on_each_pair's_order": {"agree": 1, "disagree": 0}, "mean_difference": -0.335, "mean_absolute_difference_as_percent_of_the_mean_size": 4.3, "mean_absolute_difference_in_changes_between_members_as_percent_of_their_mean_size": 4.7}}}]}